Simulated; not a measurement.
{"formula": "Zr6RuBr15", "space_group": "Im-3m", "property": "Mössbauer parameters", "of": {"nucleus": "99Ru"}, "method": {"name": "r²SCAN+rVV10", "program": "dft", "known_error": "In our tests its isomer shifts missed 11 measured ones by 0.06 mm/s on average, of a range of 1.9."}, "notes": ["The parameters are for atoms at rest. Velocities are for the γ ray of 89.4 keV.", "The hyperfine field rests on the calculated magnetic order, leaves out its orbital and dipolar parts, which can be as large, and isn't given as a value. In our tests on two oxides, with parallel spins, it was 0.9 and 2.9 times the measured one.", "The isomer shift is against Ru metal, from the density at the nucleus by a straight line that is fitted to the measured shifts of 11 sites. Four of those are complex ions, which we calculated in salts of our own choice.", "The remaining notes are on the crystal's structure and ground state.", "Without a U, r²SCAN+rVV10 can turn an insulating oxide or halide with moments into a metal.", "r²SCAN+rVV10 can give a metal moments that are too large, or that the real one lacks, and can choose the wrong order."], "caution": "The crystal's structure or ground state is in some doubt; see the notes after the results.", "structure": {"cell": {"a": 10.754}, "sites": [["Zr", "12e", 0.2384, 0, 0], ["Ru", "2a", 0, 0, 0], ["Br", "6b", 0, 0.5, 0.5], ["Br", "24h", 0, 0.2505, 0.2505]], "relaxed_in": "r²SCAN+rVV10", "starting_structure": "a guess, made by putting other elements into another crystal's structure, and relaxing or resizing it with learned potentials"}, "values": {"sites": {"Ru": {"isomer_shift_mm_per_s": 0.75, "quadrupole_coupling_mm_per_s": 0, "contact_hyperfine_field_T": null}}}, "ground_state": {"method": "r²SCAN+rVV10", "program": "dft", "energy_above_hull_meV_per_atom": 0, "magnetic_order": "ferromagnetic", "kind_of_order_is_decided_in_this_method": false}, "notes_on_the_results": {"notes": ["At Ru the calculation gives a contact hyperfine field of −0.4 T, counted as positive along the crystal's net spin moment.", "By Löwdin's projections, Ru's d orbitals hold 7.30 electrons. These counts move charge from anions to cations, so they compare only between sites with like neighbours, and to about 0.03 electron.", "The remaining notes are on the crystal's structure and ground state.", "The magnetic order is undecided, since the lowest states are too close to rank with confidence.", "The ground state's Fermi level lies about 0.2 eV below a gap of about 1.0 eV, with 1 hole between them for every 22 atoms."]}, "run_times": {"this_property": ["r²SCAN+rVV10 single point with electric field gradients, 2 runs (22 atoms, spin-polarised): 49 s (6×6×6 k-mesh) and 50 s (7×7×7 k-mesh) on 16 vCPUs (Intel Xeon).", "r²SCAN+rVV10 single point (22 atoms, 6×6×6 k-mesh, spin-polarised): 61 s on 16 vCPUs (Intel Xeon).", "Together these used 43 vCPU-minutes."]}}